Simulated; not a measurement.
{"formula": "Pd3Cu2Zn", "space_group": "P4/mmm", "property": "Bader charges", "method": {"name": "r²SCAN, with Bader's analysis of the density", "program": "our DFT code", "known_error": "In our tests on over 100 crystals, our DFT code's and VASP's mean charges of an element differed by 0.01 e in the median, and by about 0.3 e at most, in perchlorates, where our DFT code's match a calculation with all the electrons."}, "notes": ["Sites are numbered by element in the order of the structure's list, and are given only where an element's atoms differ by 0.05 e or more.", "A Bader charge is not an oxidation state: in a salt it's usually smaller, and in an alloy it also counts how the atoms share the space.", "Our own script averages the atoms' charges, and gives any maximum of the density on a bond between two like atoms of a non-metal or metalloid to those atoms.", "Electrons between the atoms, as in an electride, count as an atom's unless the density has a maximum there."], "values": {"mean_charges_e": {"Pd": -0.33, "Cu": 0.23, "Zn": 0.51}, "charges_of_unlike_sites_e": {"Pd1": -0.27, "Pd2": -0.35}, "mean_basin_volumes_Å3": {"Pd": 15.9, "Cu": 11.0, "Zn": 10.8}}, "structure": {"cell": {"a": 2.998, "c": 8.955}, "sites": [["Pd", "1a", 0, 0, 0], ["Pd", "2g", 0, 0, 0.3324], ["Cu", "2h", 0.5, 0.5, 0.1628], ["Zn", "1d", 0.5, 0.5, 0.5]], "relaxed_in": "r²SCAN", "starting_structure": "a calculated one from the Alexandria database"}, "ground_state": {"method": "r²SCAN", "program": "our DFT code", "energy_above_hull_meV_per_atom": 15, "magnetic_order": "none"}, "notes_on_the_results": {"notes": ["The remaining notes are on the crystal's structure and ground state.", "The crystal lies 15 meV per atom above another structure of this formula, one built by analogy with a form of MgPd₃Cu₂, in space group P-3m1."]}, "run_times": {"this_property": ["Our DFT code, r²SCAN single point with Bader charges (6 atoms, 1,152 k-points): 25 s on 4 vCPUs (AMD EPYC)."]}}